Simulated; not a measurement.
{"layers_of": "acac", "formula": "C5H7O2", "series": "Only the coverage changes.", "abbreviations": {"acac": "acetylacetonate, C5H7O2"}, "face": "Al₃Sc(111)", "about": "Part of a network of reactions for the thermal atomic layer deposition of Al3Sc on itself. The slab was cut from the crystal at rev-vdW-DF2's lattice (a = 4.094 Å), and is 7.3 Å thick, with its lowest 50% of atoms held and Al and Sc outermost. In rev-vdW-DF2 it had the lowest surface energy of 9 endings of 5 low-index faces that aren't polar, each in its smallest cell, at chemical potentials midway between those of the film's equilibria with its two neighbouring solids. In rev-vdW-DF2's tests of this slab with Cl, CO and an adatom, a finer k-mesh than the energies' moved an energy of adsorption by up to 0.03 eV (2.3%), a wider cell (where the site was the same) by 0.04 eV (2.8%), and more held layers by 0.11 eV (7.6%), where the percentages are of those energies' mean size.", "method": "Plane-wave PAW DFT in our DFT code. rev-vdW-DF2 made the structures and vibrations, from starts that learned potentials proposed, and r²SCAN+rVV10, optB88-vdW and RPBE are single points on those structures. optB88-vdW is close kin to rev-vdW-DF2, so their agreement shows little. RPBE has no dispersion, so it binds large fragments too weakly, to the slab and to each other. A star marks what is adsorbed. Energies are electronic, with no zero-point energy unless they say so. PET-MAD ran with D3 dispersion. The slab is Al48Sc16, with its lowest 32 atoms held, in a cell of 1.16 nm² by 27.5 Å, with a dipole correction. Its k-mesh is 2×2 shifted for structures and 3×3 shifted for energies, which are extrapolated from a Gaussian smearing of 0.2 eV. Each energy had a search for lower electronic states. rev-vdW-DF2's also tested for a magnet, and the other methods have spin only where it found one. Each layer is the lowest that was found with every copy whole and touching the slab, and with no atom of the slab over about 1.8 Å from its site. It has to repeat with the cell, so an order that doesn't fit is missed. Copies may not come within bonding distance, of about 1.25 single bonds, except by metal, Si or B atoms, or as bare P. Nothing here tests a layer against breaking up, or against a compound of the film. The cell holds only a few copies, and some counts can't pack evenly in it. So where the binding jumps, and by how much, depends on the cell as well as on the ligand. ", "known_errors": ["Against 9 binding energies of H, O and small molecules on Ru, Rh and Ir, derived from measurements, the mean absolute error was 0.33 eV (29% of the mean size) in rev-vdW-DF2, 0.49 (43%) in r²SCAN+rVV10, 0.33 (29%) in optB88-vdW and 0.29 (25%) in RPBE. In rev-vdW-DF2, all of them were too strong. RPBE's error is mostly that of NH₃ and two alkanes, which it binds too weakly or not at all. In rev-vdW-DF2, 7 differences between them of over 0.2 eV (0.61 on average) were 25% off, and 100% had the right sign. So rev-vdW-DF2 missed our pass mark (0.2 eV and 25%, with differences under 50% off and 85% right in sign). Trends between faces are barely tested. No measured case had a halogen, a precursor or a large ligand, or was on Mo or a compound.", "Against the 7 densest layers seen in vacuum on Ru and Rh, the mean absolute error was 0.10 of a layer (17% of the mean size) in rev-vdW-DF2, 0.14 (23%) in r²SCAN+rVV10, 0.10 (17%) in optB88-vdW and 0.08 (14%) in RPBE. Ours end where one more molecule binds by under 30 kT, partly at assumed temperatures, and Cl's and Br's were 56% and 31% too dense in rev-vdW-DF2, though slow sticking may limit the measured ones. Against 2 measured falls of binding with coverage on Ru, the mean absolute error was 0.18 eV (41% of the mean size) in rev-vdW-DF2, 0.15 (34%) in r²SCAN+rVV10, 0.18 (40%) in optB88-vdW and 0.07 (16%) in RPBE. So rev-vdW-DF2 met our pass mark (20% in the layers, and 0.2 eV and 50% in the falls). No measured case was of a large ligand, or on Mo or a compound.", "For 42 random fragments and faces, a search twice as long from another seed differed by 0.010 eV a copy on average over 216 counts (4% of their mean change with coverage), and 0.24 at worst, where no atom of the slab had moved by over 0.8 Å. Where one had, it was 0.037 eV a copy on average over 69 counts (11% of their mean change with coverage), and 0.23 at worst.", "In 54 random cases with no spin in the narrower cells, VASP's r²SCAN+rVV10 gave the changes in a copy's mean energy with coverage within 0.011 eV of this program's on average (2.4% of their mean size), and 0.05 eV at worst."], "search": "At each count the learned potential PET-MAD began 80 to 96 relaxations, of ordered and random arrangements and of changes to the lowest. Another learned potential also ranked the lowest, with short anneals. DFT relaxed up to 5 of each count, and a lower one may exist.", "reaction": "5 CH4(g) + 2 H2O(g) → acac* + 8.5 H2(g)", "how_to_read": "A further copy's energy is the mean for those added since the row before. Structures have z from the clean slab's highest atom, and leave out H. Distances between copies leave out H.", "clean_face_in_rev-vdW-DF2": {"sides_Å": [[11.58, 0.0], [-5.79, 10.03]], "repeats_of_its_smallest_cell": 4, "work_function_eV": 4.43, "highest_atoms_Å": "Sc 0.00 0.00 -0.20; Sc -2.90 5.02 -0.20; Sc 5.79 0.00 -0.20; Sc 2.89 5.02 -0.20; Al -2.90 10.00 -0.02; Al -0.01 4.99 -0.02; Al 2.89 10.00 -0.02; Al 5.78 4.99 -0.02; Al 1.43 2.52 0.00; Al -1.46 7.53 0.00; Al 7.22 2.52 0.00; Al 4.33 7.53 0.00; Al -1.43 2.53 -0.02; Al -4.32 7.54 -0.02; Al 4.36 2.53 -0.02; Al 1.47 7.54 -0.02"}, "layers": [{"copies": 1, "per_nm²": 0.9, "each_further_copy_eV": {"rev-vdW-DF2": 2.91, "r²SCAN+rVV10": 3.49, "optB88-vdW": 2.66, "RPBE": 5.31, "range": "2.65 eV, 74% of their mean size (0.83 eV without RPBE)", "signs": "agree"}, "in_rev-vdW-DF2": {"copies_by_their_bonds": {"C to 1 Al and 1 Sc; C to 1 Sc; H to 1 Sc; O to 1 Al and 1 Sc (×2)": 1}, "bonds_to_the_slab_Å": {"C–Al": "2.26", "C–Sc": "2.38 to 2.72", "H–Sc": "2.26", "O–Al": "1.85 to 1.92", "O–Sc": "2.13 to 2.18"}, "mean_bader_charge_e": -2.33, "work_function_eV": 3.8, "largest_move_of_a_slab_atom_Å": 0.24, "structure_Å": "C 3.26 6.05 3.37; C 2.42 6.90 2.48; O 1.93 6.27 1.37; C 2.16 8.21 2.64; C 1.20 8.96 1.77; C -0.03 9.33 2.59; O 1.76 10.23 1.30"}}, {"copies": 2, "per_nm²": 1.7, "each_further_copy_eV": {"rev-vdW-DF2": 2.89, "r²SCAN+rVV10": 3.46, "optB88-vdW": 2.55, "RPBE": 5.31, "range": "2.76 eV, 78% of their mean size (0.91 eV without RPBE)", "signs": "agree"}, "mean_of_all_copies_eV": {"rev-vdW-DF2": 2.9, "r²SCAN+rVV10": 3.48, "optB88-vdW": 2.61, "RPBE": 5.31}, "in_rev-vdW-DF2": {"copies_by_their_bonds": {"C to 1 Al; O to 1 Al and 1 Sc (×2)": 2}, "bonds_to_the_slab_Å": {"C–Al": "2.12", "O–Al": "1.85 to 1.92", "O–Sc": "2.11 to 2.15"}, "to_the_nearest_other_copy_Å": "3.79", "mean_bader_charge_e": -2.34, "work_function_eV": 3.61, "largest_move_of_a_slab_atom_Å": 0.29, "structure_Å": "C 1.63 3.72 2.86; C 2.31 2.83 1.82; O 3.50 3.54 1.33; C 2.67 1.53 2.42; C 3.82 0.82 2.29; C 4.15 -0.38 3.13; O 4.84 1.18 1.43; C 4.51 8.71 2.86; C 5.19 7.83 1.82; O 6.38 8.54 1.32; C 5.57 6.53 2.41; C 6.72 5.83 2.29; C 7.05 4.63 3.13; O 7.74 6.20 1.43"}}, {"copies": 3, "per_nm²": 2.6, "each_further_copy_eV": {"rev-vdW-DF2": 3.25, "r²SCAN+rVV10": 3.87, "optB88-vdW": 2.86, "RPBE": 6.07, "range": "3.21 eV, 80% of their mean size (1.01 eV without RPBE)", "signs": "agree"}, "mean_of_all_copies_eV": {"rev-vdW-DF2": 3.02, "r²SCAN+rVV10": 3.61, "optB88-vdW": 2.69, "RPBE": 5.56}, "in_rev-vdW-DF2": {"copies_by_their_bonds": {"C to 1 Sc; O to 1 Al and 1 Sc; O to 2 Al and 1 Sc": 1, "C to 1 Al and 1 Sc; C to 1 Sc; O to 1 Al and 1 Sc (×2)": 1, "C to 1 Al; O to 1 Al and 1 Sc (×2)": 1}, "bonds_to_the_slab_Å": {"C–Al": "2.13 to 2.22", "C–Sc": "2.37 to 2.78", "O–Al": "1.86 to 1.97", "O–Sc": "2.13 to 2.25"}, "to_the_nearest_other_copy_Å": "3.00 to 3.73", "mean_bader_charge_e": -2.32, "work_function_eV": 3.42, "largest_move_of_a_slab_atom_Å": 0.36, "structure_Å": "C 4.01 8.41 2.83; C 5.21 8.97 2.10; O 5.59 8.03 0.95; C 6.35 9.14 3.00; C 7.50 9.71 2.60; C 8.74 9.82 3.43; O 7.55 10.25 1.34; C 6.28 1.00 3.32; C 5.42 1.84 2.45; O 4.87 1.19 1.37; C 5.17 3.16 2.58; C 4.19 3.89 1.73; C 2.96 4.23 2.57; O 4.72 5.17 1.27; C 0.10 6.81 2.75; C -0.61 5.73 1.94; O -1.84 6.32 1.38; C -0.87 4.58 2.83; C -1.59 3.49 2.52; C -1.80 2.30 3.39; O -2.20 3.41 1.28"}}, {"copies": 4, "per_nm²": 3.4, "mean_of_all_copies_eV": {"rev-vdW-DF2": 3.32, "r²SCAN+rVV10": 3.97, "optB88-vdW": 2.96, "RPBE": 5.85}, "in_rev-vdW-DF2": {"copies_by_their_bonds": {"C to 1 Sc (×3); O to 2 Al and 1 Sc (×2)": 1, "O to 1 Al; O to 1 Sc": 1, "O to 1 Al and 1 Sc; O to 1 Sc": 1, "C to 1 Sc; O to 1 Al and 1 Sc; O to 2 Al and 1 Sc": 1}, "bonds_to_the_slab_Å": {"C–Sc": "2.39 to 2.54", "O–Al": "1.82 to 2.05", "O–Sc": "2.05 to 2.40"}, "to_the_nearest_other_copy_Å": "2.70 to 3.23", "mean_bader_charge_e": -1.68, "work_function_eV": 2.78, "largest_move_of_a_slab_atom_Å": 1.23, "structure_Å": "C -0.40 12.44 3.01; C -0.64 11.20 2.21; O -1.67 11.28 1.25; C -0.21 9.95 2.60; C -0.56 8.70 2.05; C -0.60 7.48 2.91; O -1.61 8.74 1.07; C -3.19 8.87 5.20; C -4.01 9.37 4.04; O -3.31 9.63 2.97; C -5.37 9.58 4.20; C -6.28 10.03 3.21; C -7.63 10.58 3.57; O -5.98 10.00 1.97; C 10.08 4.47 4.44; C 9.08 4.79 3.36; O 9.47 4.61 2.14; C 7.80 5.24 3.69; C 6.77 5.51 2.80; C 5.48 6.08 3.25; O 6.91 5.34 1.48; C 2.61 7.44 2.68; C 2.37 6.08 2.06; O 1.30 6.14 0.99; C 2.07 5.05 3.03; C 1.89 3.76 2.66; C 1.44 2.65 3.53; O 2.13 3.47 1.35"}}, {"copies": 5, "per_nm²": 4.3, "mean_of_all_copies_eV": {"rev-vdW-DF2": 3.97, "r²SCAN+rVV10": 4.62, "optB88-vdW": 3.58, "RPBE": 6.75}, "in_rev-vdW-DF2": {"copies_by_their_bonds": {"O to 1 Al; O to 1 Al and 1 Sc": 2, "O to 1 Al; O to 1 Sc": 1, "C to 1 Sc; O to 2 Al and 1 Sc (×2)": 1, "C to 1 Sc; O to 2 Al; O to 2 Al and 1 Sc": 1}, "bonds_to_the_slab_Å": {"C–Sc": "2.29 to 2.41", "O–Al": "1.81 to 2.06", "O–Sc": "2.05 to 2.50"}, "to_the_nearest_other_copy_Å": "2.62 to 2.69", "mean_bader_charge_e": -1.69, "work_function_eV": 2.54, "largest_move_of_a_slab_atom_Å": 1.6, "structure_Å": "C -0.52 4.11 5.25; C -1.36 4.40 4.03; O -0.71 4.69 2.94; C -2.74 4.44 4.17; C -3.67 4.82 3.17; C -5.05 5.23 3.58; O -3.37 4.91 1.93; C 0.10 12.17 2.76; C -0.38 10.92 2.05; O -1.46 11.24 1.07; C -0.81 9.83 2.93; C -1.37 8.72 2.44; C -1.99 7.59 3.15; O -1.51 8.72 1.04; C -3.44 10.18 4.57; C -4.15 9.60 3.38; O -3.73 9.82 2.16; C -5.30 8.85 3.62; C -6.23 8.31 2.74; C -7.37 7.55 3.28; O -6.19 8.38 1.40; C 11.41 1.71 2.87; C 10.13 0.99 2.87; O 9.67 0.60 1.68; C 9.45 0.90 4.09; C 8.21 0.32 4.21; C 7.50 0.22 5.53; O 7.59 -0.15 3.16; C 1.08 7.08 3.99; C 1.47 6.26 2.82; O 0.81 6.48 1.60; C 2.30 5.21 2.92; C 2.48 4.09 2.01; C 2.71 2.89 2.88; O 1.28 3.90 1.11"}}, {"copies": 6, "per_nm²": 5.2, "mean_of_all_copies_eV": {"rev-vdW-DF2": 4.7, "r²SCAN+rVV10": 5.32, "optB88-vdW": 4.34, "RPBE": 7.54}, "in_rev-vdW-DF2": {"copies_by_their_bonds": {"O to 1 Al and 1 Sc; O to 1 Sc": 2, "O to 1 Al (×2)": 1, "O to 1 Al; O to 2 Al and 1 Sc": 1, "C to 1 Al and 1 Sc; C to 1 Sc; C to 2 Al; O to 2 Al and 1 Sc (×2)": 1, "O to 1 Al": 1}, "bonds_to_the_slab_Å": {"C–Al": "2.09 to 2.41", "C–Sc": "2.17 to 2.41", "O–Al": "1.86 to 2.04", "O–Sc": "2.10 to 2.33"}, "to_the_nearest_other_copy_Å": "2.65 to 2.76", "mean_bader_charge_e": -1.55, "work_function_eV": 2.96, "moment_of_the_cell_μB": 0.37, "largest_move_of_a_slab_atom_Å": 0.59, "structure_Å": "C -5.47 7.61 4.53; C -4.47 7.47 3.39; O -4.90 7.53 2.16; C -3.16 7.31 3.84; C -1.91 7.21 3.25; C -0.80 7.45 4.26; O -1.63 7.06 1.99; C -2.52 2.41 2.72; C -1.52 3.45 2.51; O -1.35 3.84 1.20; C -0.77 3.98 3.51; C 0.23 4.95 3.43; C 0.97 5.21 4.72; O 0.56 5.52 2.30; C 3.53 5.64 3.30; C 4.75 5.26 2.56; O 4.68 5.29 1.24; C 5.81 4.87 3.35; C 7.19 4.78 3.18; C 7.92 4.55 4.49; O 7.81 4.91 2.05; C 0.80 10.73 3.13; C 0.74 10.24 1.72; O 1.59 11.05 0.81; C 1.14 8.82 1.47; C 2.63 8.69 1.41; C 3.26 8.63 2.76; O 2.94 7.36 0.65; C -0.78 0.68 4.80; C 0.06 0.45 3.55; O -0.44 0.48 2.36; C 1.41 0.21 3.76; C 2.33 0.02 2.74; C 3.75 -0.10 3.02; O 1.96 0.02 1.47; C 2.04 2.87 2.78; C 3.43 2.67 3.24; O 4.32 2.65 2.28; C 3.60 2.53 4.62; C 4.70 2.34 5.54; C 4.25 1.95 6.96; O 5.91 2.46 5.32"}}], "denser_layers": "The search stopped once further copies bound over 3.5 eV more weakly than a lone one on PET-MAD. Beyond 4 in the cell further copies bind over 3.5 eV more weakly than a lone one in rev-vdW-DF2, so those rows are forced packings. A real layer may saturate well before that, or take up more by rebuilding the face further.", "lower_structures": ["In rev-vdW-DF2, with 5 in the cell, a start in which two copies came within bonding distance ended 1.75 eV a cell lower, so that layer is at best metastable.", "In rev-vdW-DF2, with 6 in the cell, a start in which one of the slab's atoms left its site ended 2.81 eV a cell lower, so that layer is at best metastable."], "whether_the_methods_agree_on_further_copies": {"margin_eV": 0.05, "on_each_member's_sign": {"agree": 3, "disagree": 0}, "on_each_pair's_order": {"agree": 2, "disagree": 0, "too_close_to_tell": 1}}, "doubts": ["Some of these results are doubtful; see the notes after them."], "notes_on_the_results": {"doubts": ["With 4, 5 in the cell, atoms of the slab move by up to 1.6 Å, which the listed structures don't show. So those energies include a lifting of atoms or a rebuilding of the face, which wasn't searched for itself. They can lie several eV a cell above the lowest, so no further copy's energy is listed between such a row and the next."]}, "run_times": ["a search for a fragment's layers with the learned potential PET-MAD (148 atoms): 4,256 s on 16 vCPUs (AMD EPYC).", "anneals by molecular dynamics, and relaxations with a learned potential, and not DFT, 6 runs (78 to 148 atoms): 55 to 101 s each on one shared H100.", "relaxations with a learned potential, and not DFT, 6 runs (78 to 148 atoms): 1 to 3 s each on one shared H100.", "rev-vdW-DF2 relaxation of a slab in our DFT code, 27 runs (64 to 148 atoms): 17 to 1,205 s each on 16 vCPUs (AMD EPYC, Intel Xeon).", "rev-vdW-DF2 single point on a slab in our DFT code, with a search for lower electronic states, 8 runs (64 to 148 atoms): 16 to 1,112 s each on 16 vCPUs (AMD EPYC, Intel Xeon).", "r²SCAN+rVV10 single point on a slab in our DFT code, with a search for lower electronic states, 7 runs (64 to 148 atoms): 87 to 354 s each on 16 vCPUs (AMD EPYC, Intel Xeon).", "optB88-vdW single point on a slab in our DFT code, with a search for lower electronic states, 7 runs (64 to 148 atoms): 23 to 127 s each on 16 vCPUs (AMD EPYC, Intel Xeon).", "RPBE single point on a slab in our DFT code, with a search for lower electronic states, 7 runs (64 to 148 atoms): 19 to 103 s each on 16 vCPUs (AMD EPYC, Intel Xeon)."]}